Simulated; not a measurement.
{"subject": "Segregation of Al to the coincidence interface of Mo(110) with N-terminated TiN(111)", "series": ["Guests at the coincidence interface of Mo(110) with N-terminated TiN(111), in which the guest changes", "Al at the interfaces of Mo (bcc), in which the other material or the faces that meet changes"], "method": "Plane-wave PAW r²SCAN, at a cutoff of 510 eV, with no spin–orbit coupling, zero-point energy or entropy. The periodic cell has 174 sites and one guest for every 0.98 nm² of the interface, 7.7 Å from its images. Its size is fixed, and its second interface, whose atoms are held, is 12.5 Å away across the Mo. The learned potential PET-MAD proposed forms at the interface from 42 starts. r²SCAN relaxed 7 of those forms, mostly the likeliest to be lowest. The perfect crystal, in a cell of 128 sites, was searched likewise. The starts had the guest both on sites and in holes, and an atom that it replaces goes to the perfect crystal. A guest beside a vacancy wasn't tried, and a large one may lie lower there. Nor was it tried on the sites of the TiN or inside that, where it may lie lower. Relaxations ran to 0.015 eV/Å, looser than the program's default, on 4 k-points with a Gaussian smearing of 0.25 eV. Each energy is a single point on 27 k-points, at a smearing of 0.15 eV, with a search for lower electronic states, extrapolated to no smearing. In those the program solves a few k-points and interpolates to the rest, which isn't its default, and the search's trials take a coarser mesh. The other cells' meshes are about as dense. The other methods are such single points on r²SCAN's lowest structures, scaled to their own volume of Mo: PBEsol (480 eV, lengths × 0.9932) and RPBE (480 eV, lengths × 1.008). Neighbours are an element's atoms up to 1.25 times as far as its nearest. A segregation energy is a form's energy less that of the guest's lowest form in the perfect crystal, so a negative one means that the interface binds it. Whether the guest would dissolve or precipitate isn't tested.", "known_errors": "In our tests on 6 cases at interfaces, twice the area moved the lowest segregation energy by 0.04 eV on average (8% of the mean size, and at most 0.11 eV), and the change in the work of separation by 0.07 eV on average (8% of the mean size, and at most 0.18 eV). Harder searches on other potentials found a form over 0.05 eV lower, in the bulk or at the interface, in none of 20 random cases, and on the faces in 4 of 20. None of those tests had a compound wire or SiO2. ", "lab_check": "Too few measurements could be compared to pass or fail our segregation energies at interfaces. Against the only one, a loosely measured enthalpy at Al's interface with Al₂O₃, r²SCAN bound the guest too weakly, by 57% of the measured size.", "clean_interface": {"method": "r²SCAN", "surface_cells_of_wire_and_partner": [14, 13], "angle_between_their_shortest_lattice_vectors_deg": 0.8, "wire_strain_percent": 0, "partner_principal_strains_percent": [0.2, -2.7], "wire_thickness_A": 12.5, "partner_thickness_A": 8.9, "wire_atoms_in_a_full_layer": 14, "wire_atoms_added_at_the_interface": -1, "wires_outer_layers": [{"atoms": 13, "spacing_from_the_partners_first_layer_A": 1.27}], "pairs_across_the_interface": {"Mo-N": {"shortest_A": 2.07, "within_2.7_A": {"pairs_per_nm2": 39.7, "mean_A": 2.13}}, "Mo-Ti": {"shortest_A": 2.92, "within_3.77_A": {"pairs_per_nm2": 39.7, "mean_A": 3.05}}}, "work_of_separation_J_m2": 5.24, "parted_face": "The faces keep the interface's own arrangement or number of atoms, so they aren't both perfect.", "work_of_adhesion_against_a_perfect_face_J_m2": 4.75, "work_of_parting_one_layer_within_the_wire_J_m2": 5.84, "found_by": "learned potentials' searches over translations and the number of the wire's atoms, with the lowest forms relaxed in r²SCAN. The orientation and termination were chosen, and the interface was kept sharp."}, "in_the_perfect_crystal": [{"form": "in place of Mo", "r²SCAN": {"site_without_the_guest": {"neighbours": "14 Mo at a mean 2.91 Å", "Voronoi_volume_A3": 15.6}, "guest_to_neighbours_A": {"Mo": [2.76, 2.76, 2.76, 2.76, 2.76, 2.76, 2.76, 2.76, 3.11, 3.11, 3.11, 3.11, 3.11, 3.11]}, "guest_Voronoi_volume_A3": 15.9, "largest_move_of_the_host_A": 0.04, "guest_Bader_charge_e": 1.03}}], "at_the_interface": [{"form": "in place of Mo, 3.0 Å from the plane", "such_places_per_nm2": 1.02, "r²SCAN": {"site_without_the_guest": {"neighbours": "13 Mo at a mean 2.92 Å", "Voronoi_volume_A3": 16.2}, "guest_to_neighbours_A": {"Mo": [2.69, 2.7, 2.73, 2.74, 2.74, 2.78, 2.81, 2.94, 3.06, 3.12, 3.14, 3.14, 3.25]}, "guest_Voronoi_volume_A3": 16.4, "largest_move_of_the_host_A": 0.08, "guest_Bader_charge_e": 1.05, "segregation_energy_eV": -0.14}}, {"form": "in place of Mo, 3.0 Å from the plane", "such_places_per_nm2": 1.02, "r²SCAN": {"site_without_the_guest": {"neighbours": "13 Mo at a mean 2.91 Å", "Voronoi_volume_A3": 16.1}, "guest_to_neighbours_A": {"Mo": [2.68, 2.69, 2.72, 2.74, 2.75, 2.78, 2.82, 3.02, 3.04, 3.05, 3.11, 3.12, 3.26]}, "guest_Voronoi_volume_A3": 16.3, "largest_move_of_the_host_A": 0.1, "guest_Bader_charge_e": 1.04, "segregation_energy_eV": -0.08}}, {"form": "in place of Mo, 3.0 Å from the plane (the roomiest site)", "such_places_per_nm2": 1.02, "r²SCAN": {"site_without_the_guest": {"neighbours": "12 Mo at a mean 2.89 Å and 3 N at a mean 4.04 Å", "Voronoi_volume_A3": 16.3}, "guest_to_neighbours_A": {"Mo": [2.71, 2.72, 2.75, 2.75, 2.75, 2.78, 2.79, 2.87, 3.07, 3.12, 3.16, 3.22, 3.27], "N": [3.73, 4.16, 4.17]}, "guest_Voronoi_volume_A3": 16.5, "largest_move_of_the_host_A": 0.14, "guest_Bader_charge_e": 1.06, "segregation_energy_eV": -0.06}}, {"form": "in place of Mo, 3.0 Å from the plane", "such_places_per_nm2": 1.02, "r²SCAN": {"site_without_the_guest": {"neighbours": "13 Mo at a mean 2.90 Å", "Voronoi_volume_A3": 16.0}, "guest_to_neighbours_A": {"Mo": [2.68, 2.69, 2.74, 2.75, 2.78, 2.79, 2.82, 2.92, 3.09, 3.09, 3.1, 3.14, 3.19]}, "guest_Voronoi_volume_A3": 16.3, "largest_move_of_the_host_A": 0.07, "guest_Bader_charge_e": 1.02, "segregation_energy_eV": -0.03}}, {"form": "in place of Mo, 2.9 Å from the plane", "such_places_per_nm2": 1.02, "r²SCAN": {"site_without_the_guest": {"neighbours": "13 Mo at a mean 2.91 Å", "Voronoi_volume_A3": 16.0}, "guest_to_neighbours_A": {"Mo": [2.69, 2.71, 2.76, 2.77, 2.78, 2.8, 2.8, 2.86, 3.06, 3.1, 3.11, 3.12, 3.24]}, "guest_Voronoi_volume_A3": 16.3, "largest_move_of_the_host_A": 0.06, "guest_Bader_charge_e": 1.0, "segregation_energy_eV": -0.01}}, {"form": "in place of Mo, 2.9 Å from the plane", "such_places_per_nm2": 1.02, "r²SCAN": {"site_without_the_guest": {"neighbours": "12 Mo at a mean 2.87 Å", "Voronoi_volume_A3": 16.0}, "guest_to_neighbours_A": {"Mo": [2.7, 2.72, 2.76, 2.78, 2.78, 2.79, 2.8, 2.82, 3.04, 3.08, 3.11, 3.12, 3.35], "N": [3.69, 4.13, 4.27]}, "guest_Voronoi_volume_A3": 16.2, "largest_move_of_the_host_A": 0.07, "guest_Bader_charge_e": 1.0, "segregation_energy_eV": 0.02}}, {"form": "in place of Mo, 0.6 Å from the plane (the tightest site)", "such_places_per_nm2": 1.02, "r²SCAN": {"site_without_the_guest": {"neighbours": "3 N at a mean 2.13 Å and 10 Mo at a mean 2.96 Å", "Voronoi_volume_A3": 13.3}, "guest_to_neighbours_A": {"N": [2.03, 2.06, 2.07], "Mo": [2.77, 2.79, 2.89, 2.9, 2.96, 2.98, 3.02, 3.04, 3.13, 3.35]}, "guest_Voronoi_volume_A3": 12.9, "largest_move_of_the_host_A": 0.08, "guest_Bader_charge_e": 1.79, "segregation_energy_eV": 0.38}}], "lowest_form": {"segregation_energy_eV": {"r²SCAN": -0.14, "PBEsol": -0.09, "RPBE": -0.11}, "agreement": "The methods agree on the sign. In r²SCAN, PBEsol and RPBE the interface binds the guest. They span 0.05 eV, or 36% of the largest."}, "cohesion": {"method": "The cell is parted between its two materials by 13 Å of vacuum, with a dipole correction, and relaxed. The change in the work of separation is the guest's energy on the faces less that in its lowest form at the interface (Rice and Wang's measure), so a positive one strengthens it and a negative one embrittles it. This is ideal brittle parting, with no plasticity, and it matters only as far as the guest gathers there. r²SCAN relaxed 9 of the potential's forms on the faces. Some places that would also draw an added Mo atom out of the perfect crystal aren't counted for an added guest. The two materials stay joined at the cell's second interface.", "lab_check": "This sort missed its lab check, of the sign of a guest's effect on adhesion. With the guest in the lowest form that counted on either face, r²SCAN (in some cases r²SCAN+rVV10) had the right sign in 12 of 13 cases where it lowers a measured adhesion, and in 6 of 11 where it raises one (3 of 11 before we found values on oxides' faces unsound, and stopped counting them). With the guest kept on the wire's face those were 9 of 13 and 9 of 11. Most of the measurements are loose, and a bare face can be far more reactive than a real one.", "doubts": ["Some of these results are doubtful; see the notes after them."], "with_the_guest_on_the_face_of_the_wire": {"form": "in place of Mo, in the outermost plane of the face of Mo", "r²SCAN": {"site_without_the_guest": {"neighbours": "9 Mo at a mean 2.87 Å"}, "guest_to_neighbours_A": {"Mo": [2.75, 2.81, 2.82, 2.84, 2.88, 3.0, 3.03, 3.06, 3.25, 3.39]}, "largest_move_of_the_host_A": 0.15, "guest_Bader_charge_e": 0.49, "change_in_work_function_eV": -0.01, "segregation_energy_eV": -1.08}, "change_in_work_of_separation_eV_per_guest": {"r²SCAN": -0.94, "PBEsol": -0.97, "RPBE": -0.88}}, "with_the_guest_on_the_face_of_the_other_material": {"form": "added, 0.9 Å beyond the outermost plane of the face of TiN", "r²SCAN": {"guest_to_neighbours_A": {"N": [1.82, 1.82, 1.83]}, "largest_move_of_the_host_A": 0.27, "guest_Bader_charge_e": 2.33, "change_in_work_function_eV": -1.71}}, "notes_on_the_results": {"doubts": ["So its faces are metastable, and the value of a guest that disturbs them is unsure by up to about 1.4 eV."]}}, "structure": {"about": "The lowest form at the interface, relaxed in r²SCAN, in Å, from the guest outwards. The interface is normal to z.", "cell": [[7.276, 2.573, 0.0], [-1.819, 12.863, 0.0], [-0.276, -3.55, 21.373]], "atoms": "Al 0.00 0.00 0.00; Mo -0.40 1.28 2.33; Mo -0.92 -1.24 -2.22; Mo 0.90 -2.58 0.03; Mo -2.74 0.09 0.03; Mo 2.74 0.05 0.00; Mo 0.94 1.38 -2.23; Mo -0.82 2.68 0.02; Mo 1.36 -1.26 2.28; Mo 1.80 -1.21 -2.16; Mo -1.76 1.35 -2.19; Mo -1.86 -2.53 0.02; Mo -1.62 -1.33 2.34; Mo 1.88 2.65 0.03; Mo 2.65 1.21 2.37; N 1.12 0.45 3.59; N -1.84 0.44 3.60; N -0.16 -2.14 3.56; Mo -3.36 1.22 2.36; Mo 0.01 -3.81 -2.19; Mo 3.62 -2.53 0.05; Mo 0.00 0.08 -4.42; Mo -3.55 2.69 0.01; Mo 3.66 1.36 -2.21; Mo 0.04 3.94 -2.20; Mo -0.13 -3.91 2.32; Mo 0.96 3.79 2.37; N -0.49 2.98 3.63; Ti -0.32 -0.42 4.82; Mo -2.01 3.78 2.35; N 2.74 -2.16 3.57; Mo 0.93 -2.50 -4.38; Mo -2.71 -3.81 -2.19; Mo 2.76 -3.81 -2.19; Mo 2.74 0.08 -4.40; Mo -0.90 -5.11 0.06; N -3.12 -2.13 3.57; Mo -2.73 0.08 -4.43; Mo -2.69 3.93 -2.21; Mo -0.88 2.65 -4.45; Mo 2.77 3.94 -2.21; N 2.47 3.00 3.63; Mo 2.78 -3.91 2.33; Mo 1.00 5.24 0.02; Mo -1.80 -2.50 -4.40; Ti 1.04 2.15 4.86; Mo 1.86 -5.09 0.06; Mo -3.00 -3.90 2.31; Mo 1.83 2.65 -4.44; Ti 2.64 -0.43 4.81; Mo -1.73 5.24 0.03; Ti -1.90 2.13 4.88; N -3.44 2.97 3.64; Ti 1.24 -3.03 4.82; Ti -3.28 -0.42 4.85; Ti -1.69 -3.02 4.81; N 1.30 -4.78 3.61; N -1.60 -4.77 3.61; N -0.39 1.27 6.05; Mo 3.66 -2.50 -4.36; N 1.18 -1.31 6.01; Mo -3.59 2.64 -4.44; N -1.76 -1.31 6.01; N 2.56 1.26 6.02; N 0.92 5.52 3.65; Mo -0.87 -5.08 -4.39; Mo -0.88 -1.21 -6.63; Ti -0.50 4.68 4.91; Mo 0.95 1.35 -6.67; Mo -0.87 6.49 -2.20; Mo 1.86 -1.19 -6.56; Mo 0.97 5.22 -4.45; Mo -1.79 -6.37 -2.18; Mo 1.86 -5.08 -4.40; Mo 1.27 -6.52 2.34; N -3.34 1.27 6.08; Mo -1.76 1.35 -6.70; Mo -1.76 5.21 -4.42; Mo -1.62 -6.51 2.33; Mo 1.86 6.50 -2.20; Mo 2.35 6.34 2.34; N -0.22 -3.89 6.04; Ti 2.43 4.70 4.90; N 0.99 3.84 6.10; N 4.20 -4.79 3.63; Ti 1.12 0.40 7.27; Ti -0.18 -5.62 4.89; N -1.95 3.83 6.11; Ti -1.84 0.38 7.28; Mo 0.04 -3.79 -6.57; Ti -3.42 4.67 4.90; Ti -0.27 -2.18 7.27; N 2.71 -3.90 6.06; Mo 3.68 1.34 -6.65; Mo 0.03 3.96 -6.73; N -3.16 -3.89 6.02; Ti -0.46 2.96 7.32; Ti 2.74 -5.61 4.90; Ti -3.11 -5.62 4.85; Ti 2.65 -2.19 7.29; Mo -2.70 -3.78 -6.59; Mo -2.66 -7.65 0.05; Mo 2.77 -3.80 -6.60; N -0.17 -7.35 3.64; Ti -3.21 -2.17 7.27; Mo -2.69 3.96 -6.70; Ti 2.49 2.96 7.30; Mo 2.77 3.94 -6.74; N -0.34 -0.46 8.47; Ti -3.39 2.96 7.36; Ti 1.25 -4.76 7.34; N 1.05 2.11 8.53; N 2.60 -0.45 8.47; Ti -1.69 -4.76 7.31; Mo -0.02 -0.03 -8.95; N 1.29 -6.47 6.10; N -1.90 2.11 8.58; N -1.64 -6.47 6.09; Mo 1.03 -2.39 -8.70; N 1.20 -3.02 8.51; N -3.29 -0.46 8.50; N -1.74 -3.02 8.48; N 2.39 6.40 6.11; Mo -0.89 2.60 -8.84; Ti 0.94 5.54 7.39; Mo 2.81 -0.01 -8.92; Mo 2.78 7.78 -4.42; Mo -0.85 6.52 -6.69; Mo -2.78 -0.07 -8.96; Mo -1.64 -2.60 -8.88; Mo 1.79 2.59 -8.89; Mo 1.85 6.54 -6.69; Ti 4.19 -4.75 7.36; Ti -0.40 1.23 9.74; Ti 1.14 -1.27 9.68; N -0.50 4.68 8.63; Mo 3.66 -2.51 -8.79; Mo -3.56 2.60 -8.85; Mo -3.61 6.50 -6.60; Ti -1.78 -1.30 9.71; N 2.44 4.67 8.60; Ti 2.56 1.24 9.73; Mo -0.96 -5.16 -8.78; N -0.20 -5.61 8.59; Ti -3.33 1.22 9.78; Ti -0.17 -7.33 7.40; N 1.40 -1.01 -10.29; Ti -0.28 -3.83 9.70; N -1.46 -1.05 -10.34; Mo 1.09 5.34 -9.01; N -0.01 1.45 -10.44; Ti 1.00 3.81 9.80; Mo -1.62 5.31 -9.03; N 2.72 -5.61 8.63; N -3.14 -5.60 8.54; Ti -1.95 3.85 9.86; N -0.01 -3.68 -10.14; Ti 2.65 -3.86 9.73; N 2.95 1.52 -10.34; Ti -3.21 -3.84 9.67; N -2.97 1.38 -10.50; N 4.27 -1.01 -10.25; N -1.58 3.83 -10.46; N 1.34 3.89 -10.50; N 3.18 -3.91 -10.28; Ti -1.68 -6.44 9.79; Ti 1.25 -6.46 9.90; N -1.62 -8.19 8.63; Mo -0.07 7.96 -9.01; N -0.19 6.38 -10.36; Mo 2.82 7.88 -8.99; N 2.71 6.35 -10.35; N -3.05 6.34 -10.31; Ti 4.21 -6.45 9.84"}, "run_times": ["relaxations with the learned potential PET-MAD, which propose the guest's sites, 3 runs (128 to 174 atoms): 113 to 291 s each on 16 vCPUs (AMD EPYC, Intel Xeon).", "r²SCAN relaxation, 13 runs (128 to 174 atoms): 151 to 1,931 s each on 8 vCPUs (AMD EPYC, Intel Xeon).", "r²SCAN single point, with a search for lower electronic states, in the DFT code, 2 runs (128 to 174 atoms): 35 to 81 s each on one H200.", "r²SCAN single point, with a search for lower electronic states, in the DFT code, 9 runs (128 to 174 atoms): 600 to 2,482 s each on 16 vCPUs (AMD EPYC, Intel Xeon).", "PBEsol stresses of the perfect crystal, for its lattice, in the DFT code (1 atoms): 5 s on 16 vCPUs (AMD EPYC).", "PBEsol single point, with a search for lower electronic states, in the DFT code, 3 runs (128 to 174 atoms): 30 to 37 s each on one H200.", "PBEsol single point, with a search for lower electronic states, in the DFT code (128 atoms): 269 s on 16 vCPUs (AMD EPYC).", "RPBE stresses of the perfect crystal, for its lattice, in the DFT code (1 atoms): 4 s on 16 vCPUs (AMD EPYC).", "RPBE single point, with a search for lower electronic states, in the DFT code, 3 runs (128 to 174 atoms): 29 to 40 s each on one H200.", "RPBE single point, with a search for lower electronic states, in the DFT code (128 atoms): 164 s on 16 vCPUs (AMD EPYC).", "PBEsol single point, with a search for lower electronic states, in the DFT code, 4 runs (174 to 175 atoms): 30 to 47 s each on one H100.", "RPBE single point, with a search for lower electronic states, in the DFT code, 4 runs (174 to 175 atoms): 29 to 67 s each on one H100.", "r²SCAN relaxation (174 atoms): 18 s on one H200.", "r²SCAN relaxation, 13 runs (174 to 175 atoms): 20 to 35 s each on one H100.", "r²SCAN single point, with a search for lower electronic states, in the DFT code, 3 runs (174 to 175 atoms): 93 to 137 s each on one H100."]}